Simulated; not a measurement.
{"formula": "C8H4F3N", "space_group": "P2_1/c", "property": "point defect", "of": {"defect": "N vacancy"}, "method": {"name": "DD-RSH-CAM supercell at one k-point, with the atoms held where r²SCAN+rVV10 left them after a search in PBEsol, and corrected for its size", "program": "VASP 6.6.1, with our DFT code for the band gap and the permittivities, and pydefect 0.10.1 for the correction", "known_error": "Seven anion vacancies' levels were 0.2 eV from measured ones on average."}, "notes": ["Charges from +3 to −1 were calculated, in a supercell of 128 atoms whose images lie 9.9 Å apart. There, at one mean-value k-point, away from Γ, VASP relaxed nine defect structures with PBEsol, and then, with r²SCAN+rVV10, the best at each charge that the defect held. A relaxation stops, often at its first step in the second functional, once it is predicted to gain under 4 meV more in the first or 8 meV in the second, and that gain is counted. One that runs out of steps may have up to 50 meV left. The size correction (after Kumagai and Oba) uses a static permittivity of 2.7 to 3.2 by axis.", "Only the nearest neighbours are listed, so longer bonds may be left out.", "The remaining notes are on the crystal's structure and ground state.", "In a crystal of molecules, the gap in r²SCAN+rVV10 was typically 35 to 45% narrower than by G₀W₀ in our tests."], "caution": "Some of these results are doubtful; see the notes after them.", "structure": {"cell": {"a": 7.926, "b": 5.893, "c": 15.403, "beta": 109.05}, "sites": [["C", "4e", 0.1589, 0.2392, 0.071], ["C", "4e", 0.1654, 0.1869, 0.4162], ["C", "4e", 0.2034, 0.1166, 0.5075], ["C", "4e", 0.2115, 0.0487, 0.3549], ["C", "4e", 0.2838, 0.5937, 0.037], ["C", "4e", 0.2931, 0.6593, 0.8847], ["C", "4e", 0.3274, 0.7315, 0.9747], ["C", "4e", 0.3415, 0.6936, 0.317], ["H", "4e", 0.0982, 0.1528, 0.894], ["H", "4e", 0.1837, 0.1012, 0.2842], ["H", "4e", 0.3106, 0.6482, 0.1074], ["H", "4e", 0.3877, 0.6049, 0.4966], ["N", "4e", 0.1241, 0.1209, 0.1226], ["F", "4e", 0.1957, 0.6113, 0.2517], ["F", "4e", 0.4359, 0.6915, 0.7728], ["F", "4e", 0.4404, 0.5131, 0.3572]], "relaxed_in": "r²SCAN+rVV10", "starting_structure": "a measured one from the Crystallography Open Database"}, "values": {"host_band_gap_eV": 6.69, "stable_charges": [1, 0, -1], "transition_levels": [{"charges": "+1/0", "above_valence_band_eV": 1.89, "below_conduction_band_eV": 4.8}, {"charges": "0/-1", "above_valence_band_eV": 5.88, "below_conduction_band_eV": 0.81}]}, "ground_state": {"method": "r²SCAN+rVV10", "program": "our DFT code", "energy_above_hull_meV_per_atom": 314, "magnetic_order": "none"}, "notes_on_the_results": {"notes": ["VASP then ran DD-RSH-CAM on three of the defect's structures and on the perfect cell, with the atoms held. Those are the states that were stable in r²SCAN or might become so, and the hybrid hasn't tested any other charge. The valence-band top is the perfect cell's highest level, moved by r²SCAN's step from its k-point to the true top, and the gap of 6.7 eV is DD-RSH-CAM's by our DFT code. DD-RSH-CAM's share of exact exchange falls from 100% at short range to 39% at long range, which is the inverse of the crystal's electronic permittivity, and is half way between at 0.4 Å.", "As the Fermi level rises through the gap, the defect's charge goes from +1 to 0, then −1. (+1/0) lies 1.89 eV above the valence-band top and 4.80 eV below the conduction-band bottom. (0/−1) lies 5.88 eV above the valence-band top and 0.81 eV below the conduction-band bottom.", "Counting from the valence-band top, the study from r²SCAN+rVV10's energies, in HSE06's gap of 4.8 eV, has (+1/0) at 0.96 eV; (0/−1) at 4.43 eV. That puts (+1/0) 3.81 eV and (0/−1) 0.34 eV below HSE06's conduction-band bottom.", "At a charge of +1, one C atom nearby moves 2.0 Å away from the site, and then has 4 C at 1.45 to 1.60 Å. At a charge of 0, with one unpaired electron and 73% of the atoms' spin on three C, one C atom nearby moves 2.0 Å away from the site, and then has 4 C at 1.46 to 1.54 Å. At a charge of −1, one C atom nearby moves 1.9 Å away from the site, and then has 4 C at 1.46 to 1.56 Å.", "At a charge of +1, DD-RSH-CAM leaves a force of 2.6 eV/Å, net of any in the perfect cell, on an atom, so that state might gain up to some tenths of an eV by relaxing.", "In the study in r²SCAN, the last electron at a charge of −1 is bound hardly more deeply, if at all, than one that traps itself in the perfect crystal, which gains 0.37 eV with its self-interaction avoided. So it may belong or pass to the host, and that charge may not be stable. In our tests on seven alkali halides, DD-RSH-CAM's gap was within 0.45 eV of the measured one in five, and 0.8 and 1.3 eV too wide in the two fluorides. So this gap may be too wide, and levels may lie nearer one edge or both than is given.", "The remaining notes are on the crystal's structure and ground state.", "Its volume ends 7% smaller than in the measured structure from which it began. The calculation leaves out thermal and zero-point expansion."]}, "run_times": {"this_property": ["Our DFT code, r²SCAN DFPT permittivity and Born charges with their ground state (64 atoms, 18 k-points, further k-points of its own for the field's response): 52 s on 16 vCPUs (Intel Xeon).", "Our DFT code, RPA@r²SCAN dielectric matrix at one q-point with its ground state (64 atoms, 2 k-points, 2,837 empty bands, 100 eV screening cutoff): 5.6 min on 16 vCPUs (Intel Xeon).", "Our DFT code, DD-RSH-CAM single point (64 atoms, 8 k-points): 2.1 min on 16 vCPUs (AMD EPYC).", "Our DFT code, DD-RSH-CAM's screened stand-in single point with band energies (64 atoms, 8 k-points, bands at 2 k-points): 3.3 min on 16 vCPUs (AMD EPYC).", "Our DFT code, r²SCAN single point, 2 runs (64 atoms): 9 s (18 k-points) and 19 s (60 k-points) on 16 vCPUs (AMD EPYC).", "Our DFT code, r²SCAN single point with band energies, 4 runs (64 atoms): from 13 s (32 k-points, bands at 4 k-points) to 37 s (18 k-points, bands at 89 k-points) on 16 vCPUs (AMD EPYC), summing to 1.7 min.", "Our DFT code, HSE06 single point with band energies (64 atoms, 8 k-points, bands at 2 k-points): 3.9 min on 16 vCPUs (AMD EPYC).", "Our DFT code, r²SCAN DFPT Γ-point phonons, permittivity and Born charges with their ground state (64 atoms, 18 k-points, further k-points of its own for the field's response): 2.9 min on 16 vCPUs (AMD EPYC).", "pydefect, finite-size charge corrections, 12 runs: 2 to 4 s each on 4 vCPUs (AMD EPYC), summing to 33 s.", "Its runs, timed or not, include those on the perfect crystal, and the semilocal search for the defect's structures."]}}